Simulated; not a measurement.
{"material": "Zr₃In on 6H-SiC(0001)", "family": "contacts to silicon carbide", "design": {"semiconductor": "6H-SiC", "face": "(0001)", "contact": "Zr3In"}, "name": "Zr₃In on 6H-SiC(0001)", "semiconductor": "6H-SiC", "semiconductor_face": "(0001)", "contact": "Zr3In", "contact_structure": "relaxed from COD 1539279", "contact_space_group": "Pm-3m", "spin": "none, so any magnetic order is left out", "terminating_element": null, "segregated_element": null, "method": "Periodic cells of alternating semiconductor and contact, each with two interfaces and its own orientation of the contact, which takes the strain. The learned potential PET-MAD chose each cell's endings and arrangement. Our DFT code then relaxed all but the semiconductor's middle in r²SCAN (PAW, 480 eV). A barrier joins r²SCAN's Fermi level to the bulk's HSE06 band edges through the electrostatic potential in that middle, with spin–orbit coupling in the valence edge. It is the named face's, and the interface energy is the mean of that face's and the opposite one's. The interface energy is against the bulk semiconductor and the strained contact, whose strain energy is the learned potential's, at the chemical potentials given, and against the pure element for any added atoms. A relaxation has settled once its forces are under 0.12 eV/Å and the next step promises under 0.03 eV, or once they are under 0.35 eV/Å and two steps have gained under 0.03 eV.", "check_against_measurements": {"summary": "This method failed its comparison with measurements on such contacts. Against 8 published barriers of cleanly laid or reacted contacts on bare 6H-SiC, it was 0.39 eV off (root mean square), and 0.18 eV too high on average. Seven more, on oxygen-covered 3C-SiC, were 0.71 eV too low. Over all 15, the difference between two contacts was 0.51 eV off, which is worse than the 0.41 eV of predicting none, and had the right sign in only 12 of 23 pairs that differ by 0.2 eV or more. Most compounds, and interface energies, are unchecked. The calculated gaps are 0.11 to 0.14 eV under the measured ones in Hara's thesis (Kyoto University). So these values are this method's, and aren't known to be a real contact's.", "properties": {}}, "notes": ["on this polar face the barrier is rough, as the potential's slope in the semiconductor's middle is followed in a straight line to the face", "every interface is clean and at 0 K; the search lets the outer 3 to 4 Å of each crystal mix, which for a reactive metal can take up most or all of the contact, as that may be only 11 Å thick", "the search is short and can miss the lowest arrangement, and the barriers have no image lowering or band bending", "the k-mesh is shifted to leave out the zone's centre, so states at a band's very edge aren't sampled; a negative barrier means that the Fermi level lies in the band, and its size is rough", "VASP supplied the band edges' small steps from the k-mesh to the true extrema, and the spin–orbit shift", "the search could add or remove outer atoms, so the element that meets the contact needn't be the one that usually ends this face"], "caution": "Some of these results are doubtful; see the notes after them.", "electron_barrier_eV": 0.68, "hole_barrier_eV": 2.23, "hse06_band_gap_eV": 2.91, "interface_energy_J_per_m2": 0.4, "values_are": "means over the cells", "cells_without_a_result": 0, "barrier_standard_error_eV": 0.27, "barrier_standard_error_is": "from the 0.27 eV by which such a contact's cells usually scatter", "chemical_potentials_against_the_elements_eV": {"Si": -0.36, "C": -0.36, "Zr": -0.2, "In": -0.61}, "cells": [{"contact_face": "(111)", "contact_strains_percent": [-2.6, -2.6], "area_angstrom2": 32.8, "formula": "C37In5Si36Zr19", "electron_barrier_eV": 0.68, "hole_barrier_eV": 2.23, "interface_energy_J_per_m2": 0.4, "rough_electron_barrier_at_the_opposite_face_eV": 0.67, "k_mesh": [6, 6, 1], "largest_force_eV_per_angstrom": 0.069, "relaxation_settled": true, "thickest_mixed_layer_angstrom": 1.6, "contact_atoms": 24, "contact_atoms_over_3.6_angstrom_from_the_semiconductors": 13, "structure_from_the_learned_potential": {"lattice_angstrom": [[6.153, 0.0, 0.0], [-3.077, 5.329, 0.0], [-0.082, -0.071, 38.19]], "species": ["Zr", "Zr", "Zr", "In", "Zr", "Zr", "Zr", "Zr", "C", "C", "C", "C", "Si", "Si", "Si", "Si", "C", "C", "C", "C", "Si", "Si", "Si", "Si", "C", "C", "C", "C", "Si", "Si", "Si", "Si", "C", "C", "C", "C", "Si", "Si", "Si", "Si", "C", "C", "C", "C", "Si", "Si", "Si", "Si", "C", "C", "C", "C", "Si", "Si", "Si", "Si", "C", "C", "C", "C", "Si", "Si", "Si", "Si", "C", "C", "C", "C", "Si", "Si", "Si", "Si", "C", "C", "C", "C", "Si", "Si", "Si", "Si", "Zr", "Zr", "Zr", "In", "C", "Zr", "Zr", "Zr", "In", "In", "Zr", "Zr", "Zr", "In", "Zr", "Zr", "Zr"], "cartesian_positions_angstrom": [[3.088, 3.552, -14.851], [-0.008, 3.552, -14.854], [4.618, 0.906, -14.847], [1.542, 0.893, -14.81], [1.538, 2.66, -12.2], [0.001, -0.005, -12.2], [3.076, -0.004, -12.2], [-1.538, 2.661, -12.094], [1.537, 0.887, -10.396], [0.005, 3.555, -10.384], [4.614, 0.879, -10.384], [3.069, 3.555, -10.384], [0.006, 1.771, -9.752], [-1.539, 4.449, -9.752], [3.068, 1.771, -9.752], [1.537, 4.439, -9.737], [3.076, 1.775, -7.87], [-0.001, 1.776, -7.87], [-1.539, 4.44, -7.87], [1.537, 4.44, -7.86], [-1.539, 2.663, -7.233], [-0.0, -0.001, -7.23], [3.075, -0.001, -7.229], [1.538, 2.663, -7.23], [-0.001, -0.0, -5.347], [4.614, 2.664, -5.348], [3.075, -0.0, -5.347], [1.537, 2.664, -5.347], [1.538, 4.441, -4.716], [3.076, 1.776, -4.716], [-1.539, 4.441, -4.716], [-0.001, 1.776, -4.716], [1.538, 4.441, -2.831], [3.077, 1.776, -2.831], [-1.538, 4.441, -2.831], [0.0, 1.776, -2.831], [0.0, 3.553, -2.204], [1.538, 0.888, -2.204], [3.077, 3.553, -2.204], [4.615, 0.888, -2.204], [0.0, 3.553, -0.317], [1.538, 0.888, -0.317], [3.077, 3.553, -0.317], [4.615, 0.888, -0.317], [0.0, 0.0, 0.314], [4.615, 2.664, 0.314], [3.077, 0.0, 0.314], [1.538, 2.664, 0.314], [0.0, 0.0, 2.206], [4.615, 2.664, 2.206], [3.077, 0.0, 2.206], [1.538, 2.664, 2.206], [0.0, 3.553, 2.831], [1.538, 0.888, 2.831], [3.077, 3.553, 2.831], [4.615, 0.888, 2.831], [0.001, 3.554, 4.719], [1.539, 0.89, 4.726], [3.077, 3.552, 4.727], [4.615, 0.889, 4.726], [1.536, 4.44, 5.344], [3.076, 1.776, 5.349], [-1.535, 4.44, 5.342], [0.0, 1.781, 5.343], [-1.532, 4.44, 7.239], [0.0, 1.785, 7.24], [1.534, 4.44, 7.243], [3.074, 1.777, 7.254], [-3.075, 5.332, 7.835], [-1.54, 2.666, 7.868], [1.536, 2.668, 7.874], [0.0, 5.329, 7.874], [0.006, 0.007, 9.707], [4.606, 2.662, 9.785], [1.537, 2.668, 9.798], [0.001, 5.327, 9.799], [-0.005, 1.76, 10.369], [-1.559, 4.448, 10.37], [1.571, 4.46, 10.385], [3.072, 1.774, 10.396], [-1.534, 2.663, 12.507], [0.01, 5.286, 12.568], [1.506, 2.693, 12.569], [0.064, 0.032, 12.858], [1.373, 4.348, 14.112], [4.511, 0.848, 15.399], [2.988, 3.481, 15.398], [-0.107, 3.486, 15.487], [1.478, 0.85, 15.506], [4.521, 2.604, 18.07], [2.99, 5.274, 18.055], [-0.082, 5.268, 18.1], [1.45, 2.611, 18.101], [1.46, 4.382, 20.705], [2.992, 1.715, 20.718], [-0.081, 1.716, 20.706], [-1.62, 4.383, 20.705]]}, "structure_relaxed_in_r2scan": {"lattice_angstrom": [[6.153, 0.0, 0.0], [-3.077, 5.329, 0.0], [-0.076, -0.054, 38.09]], "species": ["Zr", "Zr", "Zr", "In", "Zr", "Zr", "Zr", "Zr", "C", "C", "C", "C", "Si", "Si", "Si", "Si", "C", "C", "C", "C", "Si", "Si", "Si", "Si", "C", "C", "C", "C", "Si", "Si", "Si", "Si", "C", "C", "C", "C", "Si", "Si", "Si", "Si", "C", "C", "C", "C", "Si", "Si", "Si", "Si", "C", "C", "C", "C", "Si", "Si", "Si", "Si", "C", "C", "C", "C", "Si", "Si", "Si", "Si", "C", "C", "C", "C", "Si", "Si", "Si", "Si", "C", "C", "C", "C", "Si", "Si", "Si", "Si", "Zr", "Zr", "Zr", "In", "C", "Zr", "Zr", "Zr", "In", "In", "Zr", "Zr", "Zr", "In", "Zr", "Zr", "Zr"], "cartesian_positions_angstrom": [[3.082, 3.551, -14.827], [0.001, 3.556, -14.851], [4.616, 0.891, -14.843], [1.537, 0.891, -14.763], [1.54, 2.659, -12.186], [0.005, -0.0, -12.184], [3.072, 0.002, -12.195], [-1.539, 2.663, -12.098], [1.539, 0.888, -10.403], [0.001, 3.554, -10.398], [4.615, 0.886, -10.398], [3.075, 3.553, -10.396], [0.005, 1.773, -9.757], [-1.538, 4.447, -9.757], [3.071, 1.773, -9.757], [1.538, 4.441, -9.759], [3.076, 1.776, -7.87], [0.0, 1.776, -7.87], [-1.538, 4.441, -7.87], [1.538, 4.441, -7.87], [-1.538, 2.664, -7.24], [-0.001, -0.0, -7.238], [3.077, -0.0, -7.238], [1.538, 2.665, -7.238], [-0.0, -0.0, -5.345], [4.615, 2.664, -5.346], [3.077, -0.0, -5.345], [1.538, 2.665, -5.345], [1.538, 4.441, -4.718], [3.077, 1.776, -4.719], [-1.538, 4.441, -4.719], [-0.0, 1.776, -4.719], [1.538, 4.441, -2.831], [3.077, 1.776, -2.831], [-1.538, 4.441, -2.831], [0.0, 1.776, -2.831], [0.0, 3.553, -2.204], [1.538, 0.888, -2.204], [3.077, 3.553, -2.204], [4.615, 0.888, -2.204], [0.0, 3.553, -0.317], [1.538, 0.888, -0.317], [3.077, 3.553, -0.317], [4.615, 0.888, -0.317], [0.0, 0.0, 0.314], [4.615, 2.664, 0.314], [3.077, 0.0, 0.314], [1.538, 2.664, 0.314], [0.0, 0.0, 2.206], [4.615, 2.664, 2.206], [3.077, 0.0, 2.206], [1.538, 2.664, 2.206], [0.0, 3.553, 2.831], [1.538, 0.888, 2.831], [3.077, 3.553, 2.831], [4.615, 0.888, 2.831], [-0.001, 3.552, 4.715], [1.536, 0.887, 4.723], [3.075, 3.551, 4.722], [4.613, 0.888, 4.723], [1.534, 4.438, 5.346], [3.074, 1.775, 5.35], [-1.537, 4.438, 5.345], [-0.002, 1.779, 5.346], [-1.537, 4.436, 7.236], [-0.004, 1.781, 7.237], [1.532, 4.438, 7.239], [3.072, 1.774, 7.247], [-3.077, 5.329, 7.85], [-1.544, 2.662, 7.874], [1.534, 2.663, 7.877], [-0.004, 5.326, 7.876], [0.002, 0.002, 9.715], [4.602, 2.658, 9.783], [1.531, 2.663, 9.784], [-0.006, 5.324, 9.781], [-0.011, 1.756, 10.392], [-1.561, 4.444, 10.391], [1.562, 4.456, 10.409], [3.065, 1.768, 10.404], [-1.553, 2.654, 12.518], [0.019, 5.29, 12.574], [1.509, 2.701, 12.575], [0.04, 0.02, 12.877], [1.403, 4.361, 14.111], [4.548, 0.886, 15.39], [3.038, 3.496, 15.4], [-0.094, 3.498, 15.461], [1.509, 0.869, 15.421], [4.528, 2.604, 18.037], [3.001, 5.275, 18.01], [-0.075, 5.263, 18.05], [1.453, 2.607, 18.07], [1.476, 4.395, 20.642], [2.999, 1.721, 20.676], [-0.057, 1.725, 20.661], [-1.602, 4.409, 20.648]]}}], "notes_on_the_results": {"notes": ["the chemical potentials given are in the middle of the range that the two crystals allow; the search could add or remove atoms at those, as if from a reservoir, and the interface energy includes what that gained; had the two crystals been their only source, with pure elements left over, the same cells would give about 0.7 J/m², or less if those elements reacted in turn", "in its cell the two crystals have mixed, so the interface isn't abrupt: the barrier there is that of the mixed layer found, and not of the contact's own crystal and face, and the interface energy includes the heat of that reaction, as far as this thin cell and short search let it go"]}, "run_times": ["structure search with the learned potential PET-MAD (97 atoms): 306 s on 16 vCPUs (Intel Xeon).", "r²SCAN relaxation in our DFT code (97 atoms): 109 s on 16 vCPUs (AMD EPYC).", "r²SCAN single point in our DFT code (97 atoms): 525 s on 16 vCPUs (Intel Xeon)."]}